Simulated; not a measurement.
{"formula": "Ti2Pd3Au2", "space_group": "C2/m", "property": "relaxed structure and formation energy", "method": {"name": "r²SCAN", "program": "our DFT code", "known_error": "On alloys and other crystals with few anions or none in our tests, it missed measured formation enthalpies by 0.05 eV per atom and volumes by 1.5% on average. Its competing phases and elements may have used any of our builds. Put on one zero, their energies agreed within 0.13 meV per atom in nine of ten, but about one magnetic run in fifty ended in another state."}, "notes": ["A learned potential took the relaxation's first steps, and DFT finished it. No distortion of lower symmetry was looked for, except any that an order of spins or orbitals brings, so the crystal may be unstable against one.", "The values with spin–orbit coupling rest on a further run, with no atom moved. All the others leave it out. In our tests on six compounds, our DFT code and VASP differed by 0.01 eV per atom on average in the coupling's effect on the formation energy.", "The hull is built from a list of measured and predicted phases of these elements, in the same method. Most of those were relaxed by a learned potential and then loosely by DFT, which in a few left the potential's cell as it was.", "In our tests the cohesive energies of 22 transition metals missed by 0.4 eV per atom on average, and a compound carries its elements' errors in proportion.", "The states at the Fermi level are averaged over about 0.1 eV.", "A label such as Pd1 counts that element's sites, in the structure's order.", "The formation energy is relative to ω-Ti (lower in r²SCAN than its usual form), fcc Pd (ferromagnetic in r²SCAN, unlike the real metal; the moments lower that metal by about 10 meV per Pd atom) and fcc Au.", "Our list of phases has no other structure of this formula, so none was compared."], "values": {"formation_energy_eV_per_atom": -0.514, "energy_above_hull_meV_per_atom": 84, "cohesive_energy_eV_per_atom": 4.59, "band_gap_eV": 0.0, "states_at_fermi_level_per_eV_per_atom": 0.65, "unenhanced_sommerfeld_coefficient_mJ_per_K2_per_mol_of_atoms": 1.52, "density_g_per_cm3": 12.12, "volume_Å3_per_atom": 15.83, "magnetic_order": "none", "formation_energy_with_spin_orbit_eV_per_atom": -0.533, "band_gap_with_spin_orbit_eV": 0.0, "states_at_fermi_level_with_spin_orbit_per_eV_per_atom": 0.63, "dimensions_of_bonding": 3, "is_polar": false, "nearest_neighbours_Å": {"Ti–Pd": 2.68, "Ti–Au": 2.7}, "neighbours": {"Ti": "6 Pd (5 at 2.68 to 2.74 and 1 at 3.07 Å), 4 Au (2 at 2.70, 1 at 2.73 and 1 at 2.77 Å) and 2 Ti at 3.24 Å [cuboctahedron]", "Pd1": "6 Ti (4 at 2.74 and 2 at 3.07 Å), 2 Pd at 2.77 Å and 4 Au at 2.82 Å [cuboctahedron]", "Pd2": "3 Ti (1 at 2.68 and 2 at 2.69 Å), 4 Pd (1 at 2.77, 2 at 2.80 and 1 at 2.83 Å) and 5 Au (1 at 2.82, 2 at 2.88 and 2 at 2.94 Å) [cuboctahedron]", "Au": "4 Ti (2 at 2.70, 1 at 2.73 and 1 at 2.77 Å), 7 Pd (3 at 2.82, 2 at 2.88 and 2 at 2.94 Å) and 1 Au at 3.17 Å [cuboctahedron]"}, "lowest_mixture_of_other_formulas": [{"formula": "TiPdAu", "space_group": "I4mm", "share_of_atoms": 0.536, "formation_energy_eV_per_atom": -0.63, "structure_is_from": "Alexandria"}, {"formula": "Ti2Pd4Au3", "space_group": "C2/m", "share_of_atoms": 0.321, "formation_energy_eV_per_atom": -0.52, "structure_is_from": "Alexandria"}, {"formula": "TiPd3", "space_group": "P6_3/mmc", "share_of_atoms": 0.143, "formation_energy_eV_per_atom": -0.658, "structure_is_from": "the Materials Project"}], "energy_above_that_mixture_meV_per_atom": 84}, "structure": {"cell": {"a": 8.827, "b": 3.969, "c": 6.464, "beta": 101.87}, "sites": [["Ti", "4i", 0.2993, 0, 0.8267], ["Pd", "2a", 0, 0, 0], ["Pd", "4i", 0.1401, 0, 0.4256], ["Au", "4i", 0.4113, 0, 0.2604]], "relaxed_in": "r²SCAN", "before_relaxation": {"source": "a calculated one from the Alexandria database", "space_group": "C2/m", "cell": {"a": 8.918, "b": 3.991, "c": 6.506, "beta": 101.47}, "sites": [["Ti", "4i", 0.2993, 0, 0.828], ["Pd", "2a", 0, 0, 0], ["Pd", "4i", 0.1404, 0, 0.4253], ["Au", "4i", 0.4118, 0, 0.2615]]}}, "notes_on_the_results": {"notes": ["No lower state came from starting with parallel or opposed spins."]}, "run_times": {"relaxation_and_ground_state": ["The learned potential PET-MAD, first guess at the structure, which DFT may not use (7 atoms): 11 s on 4 vCPUs (AMD EPYC).", "Our DFT code, r²SCAN single point, 8 runs (7 atoms): from 9 s (300 k-points, light settings) to 39 s (300 k-points, spin-polarised, light settings) on 4 vCPUs, summing to 2.6 min.", "Our DFT code, r²SCAN single point, 4 runs (14 atoms, spin-polarised, light settings): from 12 s to 16 s (both of those: 160 k-points) on 16 vCPUs, summing to 58 s.", "Our DFT code, r²SCAN relaxation (7 atoms, 400 k-points, 6 steps): 13 s on 16 vCPUs (AMD EPYC).", "Our DFT code, r²SCAN single point with band energies (7 atoms, 450 k-points, bands at 514 k-points): 14 s on 16 vCPUs (AMD EPYC).", "Our DFT code, r²SCAN single point with density of states (7 atoms, 192 k-points, 1,536-point k-mesh for the density of states): 12 s on 16 vCPUs (AMD EPYC).", "Our DFT code, r²SCAN+SOC single point with density of states (7 atoms, 192 k-points, 1,536-point k-mesh for the density of states): 36 s on 16 vCPUs (AMD EPYC).", "Together these used 47 vCPU-minutes."]}}